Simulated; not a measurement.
{"formula": "CoAsS", "space_group": "Pca2_1", "property": "Bader charges", "method": {"name": "r²SCAN, with Bader's analysis of the density", "program": "our DFT code", "known_error": "In our tests on over 100 crystals, our DFT code's and VASP's mean charges of an element differed by 0.01 e in the median, and by about 0.3 e at most, in perchlorates, where our DFT code's match a calculation with all the electrons."}, "notes": ["A Bader charge is not an oxidation state: in a salt it's usually smaller, and in an alloy it also counts how the atoms share the space.", "Our own script averages the atoms' charges, and gives any maximum of the density on a bond between two like atoms of a non-metal or metalloid to those atoms.", "The remaining notes are on the crystal's structure and ground state.", "A real form can lie above another if it is made at high pressure or temperature. DFT can also misrank two forms, as r²SCAN puts rutile above anatase, and hcp Co above bcc.", "The gap in r²SCAN is typically 20 to 30% too narrow, by our tests."], "caution": "The crystal's structure or ground state is in some doubt; see the notes after the results.", "values": {"mean_charges_e": {"Co": 0.44, "As": 0.17, "S": -0.6}, "mean_basin_volumes_Å3": {"Co": 10.2, "As": 16.2, "S": 16.6}}, "structure": {"cell": {"a": 5.561, "b": 5.567, "c": 5.556}, "sites": [["Co", "4a", 0.0051, 0.2408, 0], ["As", "4a", 0.1198, 0.6305, 0.1178], ["S", "4a", 0.1175, 0.1307, 0.3808]], "relaxed_in": "r²SCAN", "starting_structure": "a measured one from the Crystallography Open Database"}, "ground_state": {"method": "r²SCAN", "program": "our DFT code", "energy_above_hull_meV_per_atom": 6, "magnetic_order": "none"}, "notes_on_the_results": {"notes": ["The remaining notes are on the crystal's structure and ground state.", "The crystal lies 6 meV per atom above another structure of this formula, one from the Materials Project in space group Pmn2_1."]}, "run_times": {"this_property": ["Our DFT code, r²SCAN single point with Bader charges (12 atoms, 250 k-points): 50 s on 4 vCPUs (AMD EPYC)."]}}